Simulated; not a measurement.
{"reaction": "[Co(C₂H₈N₂)₂(H₂O)₂]²⁺ + C₂H₈N₂ ⇌ [Co(C₂H₈N₂)₃]²⁺ + 2 H₂O", "what": "Binding of C₂H₈N₂, to give Co(II) with 3 × ethylenediamine, at a net charge of +2", "ligand": {"name": "ethylenediamine", "as_a_neutral_molecule": "C₂H₈N₂", "SMILES_without_its_movable_protons,_and_with_its_donors_numbered": "[NH2:1]CC[NH2:2]"}, "about": "An equilibrium in water at 25 °C and infinite dilution, of the sort that decides what wet etches, cleans and polishes dissolve and keep in solution. A complex here has one central atom, and is given in its lowest form found, with whatever number of bound waters that has. Ions and ligands are crossed to fill series, so many of these species would really precipitate, polymerise or react further, or form too slowly to be seen, and none of that is considered.", "series": ["Binding of C₂H₈N₂, to give M(II) with 3 × ethylenediamine, at a net charge of +2", "Binding of L, with a charge of 0, to give Co(II) with 3 × L, at a net charge of +2", "Binding of C₂H₈N₂, to give Co(II) with n × ethylenediamine, at a net charge of +2"], "method": {"solvent": "There are two models of the water, both inside a continuum. The fuller one gives each solute 12 explicit outer waters, beyond any that are bound to its centre. The other has no outer waters. The continuum has no hydrogen bonds, and hydrates small or highly charged ions too weakly, so without outer waters a reaction that neutralises charge is often too favourable by many powers of ten.", "structures": "The learned potential OrbMol-v2, with a cheap continuum and corrections from DFT, searched the number of bound waters, the donors, the protons' places, the shape and the conformation. The lowest forms were then relaxed in B3LYP-D4 by PySCF, in C-PCM water with SMD's radii, with def2-SVP on H to F, def2-TZVP on heavier atoms (less the main groups' f functions), and diffuse functions on N, chalcogens and halogens. They were ranked by their free energy in ωB97M-V, the main method, less 8 kJ/mol for each bound water, which is our estimate of its gain from outer waters. The lowest was given outer waters, as were any close second and any likely form with one or two more bound waters, which may last only among outer ones. The lowest of those was then taken, by that method and the potential's vibrations, or by DFT's own where those were in doubt. It's used in every method. The model with no outer waters uses the form from which that cluster was begun, which needn't be its own lowest. Except under its clusters, a species is described below as it is with no outer waters.", "outer_waters": "The learned potential searched about 250 arrangements of the outer waters on that form, and B3LYP-D4 relaxed the whole of the likeliest cluster in which the solute keeps its protons and ligands. Its vibrations are from one-sided differences of DFT's forces, less the potential's estimate of their anharmonic error. A solute X has the chemical potential of X(H₂O)₁₂, less that of (H₂O)₁₂ at a twelfth of the liquid's concentration. One minimum so stands for the liquid's many arrangements. Bound waters may come off as it relaxes, which leaves more than 12 outer ones, and those further ones are subtracted at water's own chemical potential. The solute's conformation isn't searched again among the waters, so it may keep an inner hydrogen bond that they would really open. A free ligand, or an ion with only water's ligands, usually has the mean of two or three independent searches. Any CCSD(T) value with outer waters is ωB97M-V's, plus what CCSD(T) changes in the reaction without them, in which each proton is for this counted as H₃O⁺ less H₂O. There is none if a species has another form among the waters.", "free_energies": "All methods share the terms for nuclear motion: a rigid rotor with B3LYP-D4's unscaled harmonic vibrations, from differences of its forces, with Grimme's free-rotor entropy for modes under about 100 cm⁻¹. Small imaginary wavenumbers, which waters' nearly free turns often give, count as real. The terms include the spin's multiplicity and the symmetry number, which for a complex and its clusters is that of its donors on the nearest ideal polyhedron, halved if it's chiral and its ligand isn't. A linear complex has the whole molecule's, if that is larger. Other forms, conformers and orbital degeneracy aren't counted. Solutes are at 1 mol/L, and water is the pure liquid.", "energies": "Final energies are single points by PySCF, in the def2-TZVPD basis with density fitting, in SMD's continuum of water at 25 °C, with SMD18's radii for Br and I and at least 2 Å for each metal. Elements past Kr have def2's scalar-relativistic core potentials, and there is no other relativity, no spin–orbit coupling and no counterpoise correction. The second continuum is C-PCM, with 1.2 times the van der Waals radii (1.32 Å for H, and at least 2.4 Å for metals) and no surface tensions. The values in a vacuum are on the same structures. There most ions with two or more negative charges don't bind their last electrons, which only the basis holds in. Open shells are unrestricted. Several fillings of the centre's open shell were tried where its levels lie close.", "water": "With outer waters, a water molecule's chemical potential is the step from (H₂O)₁₂ to (H₂O)₁₃, by the means of about 16 searches of each. Without them, it's that of one molecule in the continuum, at 55.34 mol/L.", "properties": "Charges, spins and Wiberg's bond orders are of ωB97M-V's orbitals in SMD, in intrinsic atomic orbitals that are built on the free atoms' Hartree–Fock orbitals. The frontier levels are that calculation's too, where the lowest empty one is often a diffuse state, and the dipole is about the centre of mass.", "tests": "Of 464 species that were searched again with twice the starts, 13 came out over 14 kJ/mol lower with outer waters, which is 2.5 powers of ten in a constant, and 13 as much higher. The largest fall was 25 kJ/mol. Of 925 searches of outer waters on ions that had several, 1 ended over 25 kJ/mol above their middle one, or the lower of two. Such a stray is left out, but wouldn't be noticed in a complex with a ligand, which nearly always has only one. In 189 reactions with no outer waters, ωB97M-V/def2-QZVPPD was 2.9 kJ/mol from the main method on average (4.2% of their free energies' mean size). In 189 reactions with no outer waters, ωB97M-V by Psi4 was 0.9 kJ/mol from the main method on average (1.3% of their free energies' mean size).", "runs": "The runs below include those on rival forms, whose warnings needn't apply to the forms that are used."}, "doubts": ["Some of these results are doubtful; see the notes after them."], "results": [{"model": "with 12 outer waters", "equation": "[Co(C₂H₈N₂)₂(H₂O)₂]²⁺ + C₂H₈N₂ ⇌ [Co(C₂H₈N₂)₃]²⁺ + 2 H₂O", "known_error": "Against 553 binding constants that were measured, or follow from measured constants, ωB97M-V's values with 12 outer waters were 2.5 powers of ten off on average (50% of their mean size), with a mean error of +1.8. The other methods' average misses were: PBE0-D3(BJ) 3.3, r²SCAN-D4 2.9, CCSD(T) 2.5 (on 131). Between like-charged cases that differ only in the ion or the ligand, the 2741 changes were off by 67% of their measured mean size, and 92% of the 1754 of a power of ten or more had the right sign. Within one oxidation state, the 2708 changes were off by 67% of their measured mean size, and 92% of the 1736 of a power of ten or more had the right sign. The check of ωB97M-V, whose marks were 2 powers of ten, 50% and 85%, was missed. For the 172 with a ligand that we class, like this one, as binding by two donors, the mean error was +2.3, with a standard deviation of 1.8. For the 78 with this case's charges, the mean error was +2.4, with a standard deviation of 1.8. For the 52 with this ion, the mean error was +2.8, with a standard deviation of 2.4. For the 21 with this ligand, the mean error was +2.8, with a standard deviation of 1.6.", "scatter": "Independent searches of one solute's outer waters scatter by about 6 kJ/mol, which here is a standard deviation of about 1.5 in the value.", "log₁₀ K of binding": {"ωB97M-V": 4.6, "PBE0-D3(BJ)": 4.7, "r²SCAN-D4": 2.9}, "agreement": "The 3 methods agree in sign, and span 1.8, or 39% of ωB97M-V's value. They share the structures and the model of the water, whose errors aren't in that spread."}, {"model": "with no outer waters", "equation": "[Co(C₂H₈N₂)₂(H₂O)₂]²⁺ + C₂H₈N₂ ⇌ [Co(C₂H₈N₂)₃]²⁺ + 2 H₂O", "known_error": "Against 553 binding constants that were measured, or follow from measured constants, ωB97M-V's values with no outer waters were 9.3 powers of ten off on average (185% of their mean size), with a mean error of +9.3. The other methods' average misses were: PBE0-D3(BJ) 10.0, r²SCAN-D4 10.1, LC-ωPBE-D3(BJ) 10.4, CCSD(T) 9.1 (on 188). Between like-charged cases that differ only in the ion or the ligand, the 2741 changes were off by 121% of their measured mean size, and 93% of the 1754 of a power of ten or more had the right sign. Within one oxidation state, the 2708 changes were off by 120% of their measured mean size, and 93% of the 1736 of a power of ten or more had the right sign. The check of ωB97M-V, whose marks were 2 powers of ten, 50% and 85%, was missed. For the 172 with a ligand that we class, like this one, as binding by two donors, the mean error was +9.8, with a standard deviation of 4.6. For the 78 with this case's charges, the mean error was +4.3, with a standard deviation of 3.5. For the 52 with this ion, the mean error was +7.8, with a standard deviation of 5.1. For the 21 with this ligand, the mean error was +5.5, with a standard deviation of 1.2.", "log₁₀ K of binding": {"ωB97M-V": 8.4, "PBE0-D3(BJ)": 9.3, "r²SCAN-D4": 8.3, "LC-ωPBE-D3(BJ)": 10.6}, "agreement": "The 4 methods agree in sign, and span 2.3, or 27% of ωB97M-V's value. They share the structures and the model of the water, whose errors aren't in that spread.", "in_another_continuum": {"ωB97M-V in C-PCM": 10.5}}], "free_energy's_parts_kJ_per_mol": {"ωB97M-V energy in a vacuum": -86.6, "ωB97M-V SMD solvation": 36.1, "B3LYP-D4 nuclear motion, with spin and symmetry": 2.9, "total with no outer waters": -47.7, "ωB97M-V change to the model with outer waters": 21.3, "total with 12 outer waters": -26.4}, "species": [{"species": "[Co(C₂H₈N₂)₂(H₂O)₂]²⁺", "spin": "quartet", "spins_tried": ["quartet", "doublet"], "ωB97M-V_⟨S²⟩": 3.755, "coordination_number": 6, "shape": "octahedral", "opposite_each_other": ["H₂O and amine N of C₂H₈N₂", "H₂O and amine N of C₂H₈N₂", "amine N of C₂H₈N₂ and amine N of C₂H₈N₂"], "bonds_to_the_centre": [{"donor": "amine N of C₂H₈N₂", "B3LYP-D4_lengths_Å": [2.157, 2.158, 2.167, 2.168], "ωB97M-V_bond_orders": [0.2, 0.2, 0.2, 0.2]}, {"donor": "H₂O", "B3LYP-D4_lengths_Å": [2.2, 2.201], "ωB97M-V_bond_orders": [0.13, 0.13]}], "ωB97M-V_charges_e": {"Co": 1.35, "C₂H₈N₂, on average": 0.25, "H₂O, on average": 0.08}, "ωB97M-V_spin_on_the_centre": 2.76, "most_positive_proton": {"on": "O", "ωB97M-V_charge_e": 0.43, "B3LYP-D4_bond_length_Å": 0.97}, "ωB97M-V_levels_eV": {"highest filled": -9.052, "lowest empty": 0.701}, "ωB97M-V_dipole_D": 0.08, "ωB97M-V_SMD_solvation_energy_kJ_per_mol": -788.8, "B3LYP-D4_zero_point_energy_kJ_per_mol": 731.1, "symmetry_number": 1.0, "searched": {"relaxations by the learned potential": 528, "constitutions ranked by DFT": 33, "forms that DFT began to relax": 18}, "other_forms": [{"form": "[Co(C₂H₈N₂)₂(H₂O)₂]²⁺", "spin": "doublet", "shape": "octahedral", "donors": {"amine N of C₂H₈N₂": 4, "H₂O": 2}, "free_energy_above_it_with_no_outer_waters_kJ_per_mol": {"ωB97M-V": 13.6, "PBE0-D3(BJ)": 21.8, "r²SCAN-D4": -8.8, "LC-ωPBE-D3(BJ)": -2.8}}, {"form": "[Co(C₂H₈N₂)₂(H₂O)]²⁺", "spin": "doublet", "shape": "square pyramidal", "donors": {"amine N of C₂H₈N₂": 4, "H₂O": 1}, "free_energy_above_it_with_no_outer_waters_kJ_per_mol": {"ωB97M-V": 19.4, "PBE0-D3(BJ)": 22.2, "r²SCAN-D4": -5.1, "LC-ωPBE-D3(BJ)": -3.8}}], "forms_compared_with_outer_waters": {"about": "Each is from its own search, and as DFT left it. Their free energies are by ωB97M-V and the learned potential's vibrations, and are unsure by about 10 kJ/mol. ", "forms": [{"form": "[Co(C₂H₈N₂)₂(H₂O)₂]²⁺", "spin": "quartet", "shape": "octahedral", "donors": {"amine N of C₂H₈N₂": 4, "H₂O": 2}, "free_energy_kJ_per_mol": 0}, {"form": "[Co(C₂H₈N₂)₂(H₂O)₂]²⁺", "spin": "doublet", "shape": "octahedral", "donors": {"amine N of C₂H₈N₂": 4, "H₂O": 2}, "free_energy_kJ_per_mol": 7}]}, "its_clusters_with_outer_waters": [{"hydrogen_bonds_given_to_the_outer_waters": 6, "hydrogen_bonds_taken_from_them": 2, "ωB97M-V_charge_on_them_e": 0.23, "B3LYP-D4_bonds_to_the_centre_Å": {"amine N of C₂H₈N₂": [2.154, 2.165, 2.177, 2.188], "H₂O": [2.188, 2.189]}, "ωB97M-V_chemical_potential_less_that_with_no_outer_waters_kJ_per_mol": -8.2}]}, {"species": "C₂H₈N₂", "spin": "singlet", "most_positive_proton": {"on": "N", "ωB97M-V_charge_e": 0.289, "B3LYP-D4_bond_length_Å": 1.022}, "ωB97M-V_most_negative_donor's_charge_e": -0.72, "ωB97M-V_levels_eV": {"highest filled": -8.885, "lowest empty": 1.43}, "ωB97M-V_dipole_D": 0.48, "ωB97M-V_SMD_solvation_energy_kJ_per_mol": -39.3, "B3LYP-D4_zero_point_energy_kJ_per_mol": 288.7, "symmetry_number": 2, "searched": {"relaxations by the learned potential": 132, "constitutions ranked by DFT": 1, "forms that DFT began to relax": 5}, "its_clusters_with_outer_waters": [{"hydrogen_bonds_given_to_the_outer_waters": 0, "hydrogen_bonds_taken_from_them": 2, "ωB97M-V_charge_on_them_e": -0.24, "ωB97M-V_chemical_potential_less_that_with_no_outer_waters_kJ_per_mol": 13.5}, {"hydrogen_bonds_given_to_the_outer_waters": 1, "hydrogen_bonds_taken_from_them": 2, "ωB97M-V_charge_on_them_e": -0.2, "ωB97M-V_chemical_potential_less_that_with_no_outer_waters_kJ_per_mol": 15.6}, {"hydrogen_bonds_given_to_the_outer_waters": 1, "hydrogen_bonds_taken_from_them": 2, "ωB97M-V_charge_on_them_e": -0.24, "ωB97M-V_chemical_potential_less_that_with_no_outer_waters_kJ_per_mol": 13.2}]}, {"species": "[Co(C₂H₈N₂)₃]²⁺", "spin": "quartet", "spins_tried": ["quartet", "doublet"], "ωB97M-V_⟨S²⟩": 3.756, "coordination_number": 6, "shape": "octahedral", "bonds_to_the_centre": [{"donor": "amine N of C₂H₈N₂", "B3LYP-D4_lengths_Å": [2.191, 2.191, 2.191, 2.192, 2.194, 2.194], "ωB97M-V_bond_orders": [0.18, 0.18, 0.18, 0.18, 0.18, 0.18]}], "ωB97M-V_charges_e": {"Co": 1.32, "C₂H₈N₂, on average": 0.23}, "ωB97M-V_spin_on_the_centre": 2.74, "most_positive_proton": {"on": "N", "ωB97M-V_charge_e": 0.322, "B3LYP-D4_bond_length_Å": 1.022}, "ωB97M-V_levels_eV": {"highest filled": -8.645, "lowest empty": 0.977}, "ωB97M-V_dipole_D": 0.01, "ωB97M-V_SMD_solvation_energy_kJ_per_mol": -730.4, "B3LYP-D4_zero_point_energy_kJ_per_mol": 903.1, "symmetry_number": 3.0, "searched": {"relaxations by the learned potential": 616, "constitutions ranked by DFT": 30, "forms that DFT began to relax": 18}, "other_forms": [{"form": "[Co(C₂H₈N₂)₃(H₂O)]²⁺", "spin": "quartet", "shape": "octahedral", "donors": {"amine N of C₂H₈N₂": 5, "H₂O": 1}, "free_energy_above_it_with_no_outer_waters_kJ_per_mol": {"ωB97M-V": 32.0, "PBE0-D3(BJ)": 29.4, "r²SCAN-D4": 26.9, "LC-ωPBE-D3(BJ)": 37.6}}, {"form": "[Co(C₂H₈N₂)₃]²⁺", "spin": "doublet", "shape": "octahedral", "donors": {"amine N of C₂H₈N₂": 6}, "free_energy_above_it_with_no_outer_waters_kJ_per_mol": {"ωB97M-V": 33.9, "PBE0-D3(BJ)": 44.0, "r²SCAN-D4": 13.6, "LC-ωPBE-D3(BJ)": 20.5}}], "B3LYP-D4_harmonic_wavenumbers_cm⁻¹": "65 69 75 84 88 133 148 178 185 195 228 228 278 279 289 291 293 295 386 389 416 465 476 490 516 525 558 596 604 620 868 870 872 883 883 884 960 961 966 1002 1003 1007 1010 1011 1014 1065 1068 1072 1097 1098 1099 1115 1118 1121 1271 1271 1273 1299 1300 1301 1334 1335 1335 1386 1386 1386 1419 1419 1420 1457 1458 1460 1464 1464 1467 1588 1590 1591 1594 1595 1596 3037 3038 3039 3043 3045 3045 3088 3090 3090 3101 3104 3104 3480 3480 3482 3482 3482 3484 3553 3553 3554 3554 3554 3554", "B3LYP-D4_atoms_Å": "Co 0.000 0.000 0.000; N 0.419 1.778 -1.209; C -0.752 2.023 -2.073; C -1.263 0.698 -2.624; N -1.578 -0.212 -1.506; H 1.252 1.625 -1.782; H 0.619 2.602 -0.638; H -1.535 2.494 -1.458; H -0.522 2.712 -2.902; H -0.478 0.226 -3.236; H -2.133 0.873 -3.278; H -1.665 -1.173 -1.841; H -2.487 0.027 -1.103; N 1.463 -1.151 -1.162; C 2.806 -0.842 -0.634; C 2.755 -0.777 0.887; N 1.750 0.218 1.306; H 1.267 -2.149 -1.052; H 1.421 -0.962 -2.165; H 3.561 -1.580 -0.953; H 3.111 0.138 -1.035; H 2.451 -1.757 1.288; H 3.758 -0.552 1.286; H 2.130 1.162 1.204; H 1.529 0.107 2.297; N -0.694 -1.698 1.198; C -1.880 -1.259 1.960; C -1.646 0.148 2.497; N -1.338 1.058 1.376; H -0.922 -2.514 0.626; H 0.043 -2.002 1.838; H -2.118 -1.943 2.792; H -2.742 -1.255 1.276; H -0.781 0.144 3.179; H -2.524 0.480 3.075; H -2.200 1.328 0.896; H -0.926 1.926 1.724", "forms_compared_with_outer_waters": {"about": "Each is from its own search, and as DFT left it. Their free energies are by ωB97M-V and the learned potential's vibrations, and are unsure by about 10 kJ/mol. ", "forms": [{"form": "[Co(C₂H₈N₂)₃]²⁺", "spin": "quartet", "shape": "octahedral", "donors": {"amine N of C₂H₈N₂": 6}, "free_energy_kJ_per_mol": 0}, {"form": "[Co(C₂H₈N₂)₃]²⁺", "spin": "doublet", "shape": "octahedral", "donors": {"amine N of C₂H₈N₂": 6}, "free_energy_kJ_per_mol": 11}]}, "its_clusters_with_outer_waters": [{"hydrogen_bonds_given_to_the_outer_waters": 5, "hydrogen_bonds_taken_from_them": 0, "ωB97M-V_charge_on_them_e": 0.16, "B3LYP-D4_bonds_to_the_centre_Å": {"amine N of C₂H₈N₂": [2.18, 2.189, 2.19, 2.193, 2.195, 2.196]}, "ωB97M-V_chemical_potential_less_that_with_no_outer_waters_kJ_per_mol": 9.1}], "the_first_cluster's_B3LYP-D4_atoms_Å": "Co 0.000 0.000 0.000; N 0.017 1.971 -0.963; C -1.232 2.096 -1.733; C -1.506 0.791 -2.470; N -1.556 -0.323 -1.507; H 0.824 2.059 -1.583; H 0.096 2.733 -0.290; H -2.050 2.298 -1.023; H -1.200 2.934 -2.449; H -0.691 0.594 -3.182; H -2.439 0.879 -3.053; H -1.470 -1.216 -1.992; H -2.465 -0.331 -1.038; N 1.614 -0.701 -1.312; C 2.879 -0.153 -0.793; C 2.897 -0.264 0.727; N 1.724 0.426 1.292; H 1.636 -1.722 -1.276; H 1.487 -0.464 -2.297; H 3.761 -0.663 -1.215; H 2.937 0.907 -1.087; H 2.846 -1.326 1.017; H 3.848 0.139 1.117; H 1.887 1.438 1.303; H 1.577 0.145 2.262; N -0.280 -1.924 1.005; C -1.497 -1.826 1.831; C -1.554 -0.459 2.504; N -1.484 0.598 1.482; H -0.361 -2.701 0.340; H 0.530 -2.129 1.595; H -1.552 -2.623 2.592; H -2.367 -1.945 1.167; H -0.691 -0.345 3.180; H -2.466 -0.385 3.122; H -2.398 0.711 1.035; H -1.227 1.499 1.898; O 1.189 5.186 -0.621; H 0.245 5.118 -0.330; H 1.207 4.793 -1.507; O -0.347 3.269 2.395; H -0.386 3.650 3.301; H 0.596 3.315 2.118; O 2.194 3.464 1.270; H 1.930 4.101 0.559; H 2.886 3.913 1.777; O -1.319 4.934 0.472; H -1.052 4.311 1.197; H -1.952 4.439 -0.069; O 1.340 -3.817 -2.906; H 2.204 -3.646 -2.502; H 1.132 -3.003 -3.435; O -2.098 -1.889 -4.571; H -2.437 -2.391 -3.789; H -2.542 -1.029 -4.526; O -4.659 -2.323 -0.473; H -4.063 -2.684 -1.173; H -5.553 -2.569 -0.751; O -0.602 4.332 4.954; H -0.203 3.785 5.649; H -0.178 5.199 5.057; O -4.271 0.335 0.089; H -4.465 -0.604 -0.150; H -4.704 0.863 -0.597; O -2.959 -3.352 -2.397; H -2.131 -3.652 -1.932; H -3.363 -4.163 -2.745; O 0.614 -1.609 -4.324; H 0.965 -1.615 -5.227; H -0.369 -1.682 -4.430; O -0.687 -4.056 -1.125; H 0.081 -3.995 -1.753; H -0.697 -4.976 -0.820"}], "notes_on_the_results": {"doubts": ["C₂H₈N₂: In a cluster with outer waters: It has an imaginary wavenumber of 102i cm⁻¹, which was counted as real, so it may not be a minimum."]}, "run_times": ["a search by a learned potential (OrbMol-v2, with a cheap continuum), with single points and forces by B3LYP-D4 in C-PCM water in PySCF, 4 runs (37 to 46 atoms): 1,091 to 2,372 s each on 16 vCPUs (AMD EPYC).", "relaxation of the likeliest forms by B3LYP-D4 in C-PCM water, in PySCF, 4 runs (34 to 43 atoms): 1,919 to 2,377 s each on 16 vCPUs (AMD EPYC).", "a search by a learned potential (OrbMol-v2, with a cheap continuum), with single points by B3LYP-D4 in C-PCM water in PySCF, 2 runs (3 to 12 atoms): 18 to 60 s each on 8 vCPUs (AMD EPYC).", "relaxation of the likeliest forms by B3LYP-D4 in C-PCM water, in PySCF, 2 runs (3 to 12 atoms): 17 to 76 s each on 4 vCPUs (AMD EPYC).", "vibrations by B3LYP-D4 in C-PCM water, in PySCF, 2 runs (3 to 12 atoms): 5 to 132 s each on 4 vCPUs (AMD EPYC).", "def2-TZVPD single points in PySCF, in four functionals in SMD water, and in ωB97M-V also in C-PCM and a vacuum, 12 runs (3 to 31 atoms): 11 to 1,871 s each on 4 vCPUs (AMD EPYC, Intel Xeon).", "def2-TZVPD single points in PySCF, in four functionals in SMD water, and in ωB97M-V also in C-PCM and a vacuum, 9 runs (34 to 40 atoms): 782 to 1,750 s each on 8 vCPUs (AMD EPYC, Intel Xeon).", "vibrations by B3LYP-D4 in C-PCM water, in PySCF, 3 runs (28 to 31 atoms): 1,353 to 2,117 s each on 16 vCPUs (AMD EPYC, Intel Xeon).", "a search of outer waters by a learned potential (OrbMol-v2, with a cheap continuum), 7 runs (48 to 73 atoms): 456 to 1,835 s each on 32 vCPUs (AMD EPYC, Intel Xeon).", "relaxation with outer waters by B3LYP-D4 in C-PCM water, in PySCF, 4 runs (67 to 73 atoms): 1,571 to 4,772 s each on 32 vCPUs (AMD EPYC, Intel Xeon).", "def2-TZVPD single points in PySCF, in three functionals in SMD water, 4 runs (67 to 73 atoms): 1,257 to 4,056 s each on 32 vCPUs (AMD EPYC, Intel Xeon).", "vibrations with outer waters by B3LYP-D4 in C-PCM water, in PySCF, 15 runs (48 to 73 atoms): 1,394 to 6,319 s each on 32 vCPUs (AMD EPYC, Intel Xeon).", "relaxation with outer waters by B3LYP-D4 in C-PCM water, in PySCF, 3 runs (48 atoms): 734 to 1,024 s each on 16 vCPUs (AMD EPYC).", "def2-TZVPD single points in PySCF, in three functionals in SMD water, 3 runs (48 atoms): 549 to 678 s each on 16 vCPUs (AMD EPYC).", "vibrations by B3LYP-D4 in C-PCM water, in PySCF, 4 runs (37 to 40 atoms): 1,317 to 2,031 s each on 32 vCPUs (AMD EPYC, Intel Xeon)."]}